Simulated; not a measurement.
{"formula": "Co2Ni5Cu2", "space_group": "C2/m", "property": "Bader charges", "method": {"name": "r²SCAN, with Bader's analysis of the density", "program": "our DFT code", "known_error": "In our tests on over 100 crystals, our DFT code's and VASP's mean charges of an element differed by 0.01 e in the median, and by about 0.3 e at most, in perchlorates, where our DFT code's match a calculation with all the electrons."}, "notes": ["A Bader charge is not an oxidation state: in a salt it's usually smaller, and in an alloy it also counts how the atoms share the space.", "Our own script averages the atoms' charges, and gives any maximum of the density on a bond between two like atoms of a non-metal or metalloid to those atoms.", "Electrons between the atoms, as in an electride, count as an atom's unless the density has a maximum there.", "The remaining notes are on the crystal's structure and ground state.", "r²SCAN puts the magnetic metals Cr, Fe and Co too low in energy beside many of their compounds, so one that has been made can seem unstable, most of all where that element is among its competing phases.", "r²SCAN can give a metal moments that are too large, or that the real one lacks, and can choose the wrong order."], "structure": {"cell": {"a": 7.9, "b": 3.474, "c": 7.476, "beta": 109.34}, "sites": [["Co", "4i", 0.3301, 0, 0.1078], ["Ni", "2a", 0, 0, 0], ["Ni", "4i", 0.0054, 0, 0.6696], ["Ni", "4i", 0.3393, 0, 0.7854], ["Cu", "4i", 0.3318, 0, 0.4446]], "relaxed_in": "r²SCAN", "starting_structure": "a calculated one from the Alexandria database"}, "values": {"mean_charges_e": {"Co": 0.18, "Ni": -0.07, "Cu": 0.0}, "mean_basin_volumes_Å3": {"Co": 10.4, "Ni": 10.9, "Cu": 10.8}}, "ground_state": {"method": "r²SCAN", "program": "our DFT code", "energy_above_hull_meV_per_atom": 51, "magnetic_order": "ferromagnetic"}, "run_times": {"this_property": ["Our DFT code, r²SCAN single point with Bader charges (9 atoms, 1,152 k-points, spin-polarised): 1.9 min on 16 vCPUs (AMD EPYC)."]}}